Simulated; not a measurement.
{"formula": "Bi2CuMnO6", "space_group": "C2", "property": "band gap", "method": {"name": "HSE06, without phonons or spin–orbit coupling", "program": "dft", "known_error": "In our tests on 44 magnetic insulators of 3d metals, HSE06 missed the measured gap, mostly an edge of absorption, by 0.7 eV on average, and was usually too wide."}, "notes": ["The least direct gap is taken within one spin.", "Spin–orbit coupling, which is left out, may narrow this gap.", "In our tests on 266 insulators with bismuth, it took 0.45 eV off the gap in the median, and up to 1.7.", "HSE06's band edges were sought on its k-mesh, at points where the ground state's bands lie at or near their edges, and where its own levels pointed to a narrower gap. So a place that symmetry doesn't fix is usually taken from those bands, and is only rough.", "HSE06 with spin–orbit coupling isn't set up here for magnets.", "Coordinates of k are in the reciprocal axes of the conventional cell.", "The remaining notes are on the crystal's structure and ground state.", "r²SCAN binds monovalent Cu in oxides too weakly against divalent Cu and the metal, by about 0.1 eV for each Cu atom in our test against measurement. So it makes Cu₂O unstable against CuO and Cu, though the real one is stable.", "r²SCAN+U can choose the wrong magnetic order, or give one to a crystal that really has none."], "caution": "The crystal's structure or ground state is in some doubt; see the notes after the results.", "values": {"band_gap_eV": 2.08, "gap_type": "indirect", "valence_top_at": "near k = (0.1, 0.45, 0.18)", "conduction_bottom_at": "zone-boundary point k = (0.5, 0.5, −0.5)", "least_direct_gap_eV": 2.2, "least_direct_gap_at": "zone-boundary point k = (0.5, 0.5, −0.5)", "band_gap_with_spin_orbit_eV": null, "sizes_of_the_largest_moments_within_atomic_spheres_μB": {"Mn": 2.68, "Cu": 0.73}}, "structure": {"cell": {"a": 9.785, "b": 5.374, "c": 5.328, "beta": 121.11}, "sites": [["Bi", "4c", 0.2491, 0, 0.7263], ["Cu", "2a", 0, 0.0452, 0], ["Mn", "2b", 0, 0.5547, 0.5], ["O", "4c", 0.0532, 0.3079, 0.2998], ["O", "4c", 0.0569, 0.804, 0.3089], ["O", "4c", 0.218, 0.5826, 0.8008]], "relaxed_in": "r²SCAN+U (U = 1.7 eV on Mn)", "starting_structure": "a calculated one from the Alexandria database"}, "ground_state": {"method": "r²SCAN+U", "program": "dft", "energy_above_hull_meV_per_atom": 71, "band_gap_eV": 0.83, "band_gap_with_spin_orbit_eV": 0.82, "magnetic_order": "ferromagnetic", "kind_of_order_is_decided_in_this_method": false}, "notes_on_the_results": {"notes": ["Both edges belong to the majority spin.", "HSE06's result is from a start with the d or f orbitals filled another way.", "From the usual start a spin shrank or turned over, and the run ended 6 meV per atom higher, with no atom moved.", "The remaining notes are on the crystal's structure and ground state.", "The crystal's relaxation began in space group C2/m with 10 atoms in the primitive cell, and didn't keep that symmetry.", "The magnetic order is undecided, since an order that lay near or below parallel spins in rougher runs has no final run on this structure."]}, "run_times": {"this_property": ["HSE06 single point with band energies, 2 runs (10 atoms, 4×4×4 k-mesh, bands at 6 k-points, spin-polarised): 2.8 to 3.3 min each on 16 vCPUs (AMD EPYC).", "PBEsol+U single point, 2 runs (10 atoms, 3×3×3 k-mesh, spin-polarised): 7 to 10 s each on 4 vCPUs (AMD EPYC).", "PBEsol+U search for the lowest filling of the orbitals (10 atoms, 3×3×3 k-mesh, spin-polarised, light settings): 18 s on 4 vCPUs (AMD EPYC).", "Together these used 1.7 vCPU-hours."]}}